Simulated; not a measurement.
{"formula": "TlAgZrCl6", "space_group": "P-31c", "property": "orbital make-up of the electronic states", "method": {"name": "r²SCAN+rVV10, with Löwdin's projections of the states", "program": "our DFT code", "known_error": "In our tests on 61 crystals, our DFT code and VASP agreed within 0.05 eV on a centre and 1 point on a share nine times in ten, but another choice of orbitals often changes a share by 10 to 60% of itself, and typically moves a centre by 0.1 eV, or by 0.3 for an early metal's d and 0.7 for a metal's p."}, "notes": ["Our DFT code projects the states on free atoms' orbitals, made orthogonal by Löwdin's method, and our own script averages over energy, so counts and shares are approximate.", "A shell's centre is the mean energy of the middle 80% of its filled states, over all its element's atoms, and its marks are the means around their 10% and 90% points. Its count includes its share of the bonds, so a formally empty shell has one too.", "Energies are from the valence-band top, and states are counted down to −12 eV, or −17 for Tl 6s, Tl 6p, Zr 4d and Cl 3p. A shell may have gaps between its marks, so its centre is a mean and needn't be a level. Weight in a distant band can pull a mark far out, and the centre too.", "The shares of the highest filled and the lowest empty state are means over any states that are degenerate with them. Those within 0.3 eV can differ, since a flatter band nearby can outweigh that state.", "The rest of the states lies in shells that aren't named, such as most elements' outer s, or in no orbital, as between the atoms. Most metals' empty p shells aren't projected on, so their neighbours' counts and shares take in part of that weight.", "These states are calculated without spin–orbit coupling, which would split Tl 6p.", "The remaining notes are on the crystal's structure and ground state.", "r²SCAN+rVV10 puts Cu's and Ag's filled d levels too high, so such a compound's gap is typically 1 to 2 eV too narrow, and can close."], "values": {"filled_shells": {"Tl 6s": {"electrons_per_atom": 2.0, "centre_eV": -3.35, "lower_mark_eV": -5.1, "upper_mark_eV": -0.9}, "Tl 6p": {"electrons_per_atom": 0.7, "centre_eV": null, "lower_mark_eV": null, "upper_mark_eV": -1.7}, "Ag 4d": {"electrons_per_atom": 9.9, "centre_eV": -1.55, "lower_mark_eV": -3.3, "upper_mark_eV": -0.2}, "Zr 4d": {"electrons_per_atom": 2.4, "centre_eV": null, "lower_mark_eV": null, "upper_mark_eV": -2.2}, "Cl 3p": {"electrons_per_atom": 5.4, "centre_eV": -2.76, "lower_mark_eV": -4.1, "upper_mark_eV": -1.2}}, "shares_within_0.3_eV_of_the_valence_band_top_percent": {"Ag 4d": 49, "Cl 3p": 45, "Tl 6s": 2, "Zr 4d": 1, "Tl 6p": 1, "the rest": 1}, "shares_within_0.3_eV_of_the_conduction_band_bottom_percent": {"Zr 4d": 76, "Cl 3p": 12, "Tl 6p": 4, "the rest": 8}, "shares_of_the_highest_filled_state_percent": {"Cl 3p": 52, "Ag 4d": 39, "Tl 6s": 8, "the rest": 1}, "shares_of_the_lowest_empty_state_percent": {"Zr 4d": 76, "Tl 6p": 10, "Cl 3p": 7, "the rest": 7}}, "structure": {"cell": {"a": 6.896, "c": 12.786}, "sites": [["Tl", "2b", 0, 0, 0], ["Ag", "2c", "1/3", "2/3", 0.25], ["Zr", "2d", "2/3", "1/3", 0.25], ["Cl", "12i", 0.0281, 0.3909, 0.6364]], "relaxed_in": "r²SCAN+rVV10", "starting_structure": "a calculated one from the Alexandria database"}, "ground_state": {"method": "r²SCAN+rVV10", "program": "our DFT code", "energy_above_hull_meV_per_atom": 42, "magnetic_order": "none"}, "notes_on_the_results": {"notes": ["Part of Tl 6p lies far down, among the s bands, which pull its lower mark down to −14.9 eV, and can pull its centre too, which comes out at −5.90 eV, so neither is given as a value.", "Part of Zr 4d lies far down, among the s bands, which pull its lower mark down to −12.9 eV, and can pull its centre too, which comes out at −4.35 eV, so neither is given as a value."]}, "run_times": {"this_property": ["Our DFT code, r²SCAN+rVV10 single point with density of states (18 atoms, 75 k-points, 500-point k-mesh for the density of states): 19 s on 16 vCPUs (AMD EPYC)."]}}